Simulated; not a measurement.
{"formula": "Ti8CN4", "space_group": "R-3m", "property": "Bader charges", "method": {"name": "r²SCAN, with Bader's analysis of the density", "program": "our DFT code", "known_error": "In our tests on over 100 crystals, our DFT code's and VASP's mean charges of an element differed by 0.01 e in the median, and by about 0.3 e at most, in perchlorates, where our DFT code's match a calculation with all the electrons."}, "notes": ["Sites are numbered by element in the order of the structure's list, and are given only where an element's atoms differ by 0.05 e or more.", "A Bader charge is not an oxidation state: in a salt it's usually smaller, and in an alloy it also counts how the atoms share the space.", "Our own script averages the atoms' charges, and gives any maximum of the density on a bond between two like atoms of a non-metal or metalloid to those atoms.", "Electrons between the atoms, as in an electride, count as an atom's unless the density has a maximum there."], "structure": {"cell": {"a": 5.98, "c": 14.677}, "sites": [["Ti", "6c", 0, 0, 0.2457], ["Ti", "18h", 0.1637, 0.8363, 0.0871], ["C", "3a", 0, 0, 0], ["N", "3b", 0, 0, 0.5], ["N", "9d", 0.5, 0, 0.5]], "relaxed_in": "r²SCAN", "starting_structure": "a calculated one from the Alexandria database"}, "values": {"mean_charges_e": {"Ti": 1.24, "C": -2.25, "N": -1.91}, "charges_of_unlike_sites_e": {"Ti1": 0.98, "Ti2": 1.33, "N1": -1.97, "N2": -1.89}, "mean_basin_volumes_Å3": {"Ti": 11.5, "C": 14.1, "N": 11.4}}, "ground_state": {"method": "r²SCAN", "program": "our DFT code", "energy_above_hull_meV_per_atom": 31, "magnetic_order": "none"}, "run_times": {"this_property": ["Our DFT code, r²SCAN single point with Bader charges (13 atoms, 9×9×9 k-mesh): 21 s on 4 vCPUs (AMD EPYC)."]}}